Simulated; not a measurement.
{"formula": "BaAgSb2", "space_group": "P4/nmm", "property": "optical response and colour of a metal", "method": {"name": "r²SCAN+rVV10", "program": "dft", "known_error": "In our tests on 21 metals, its reflectance near 633 nm missed the measured one by 4 percentage points in the median, but by 19 to 28 in copper, TiN and AuAl₂, and in an earlier test by 38 in VN."}, "notes": ["The spectrum is that of independent particles, without local fields or spin–orbit coupling. The free electrons' damping isn't calculated, but taken as 0.1 eV. The transitions between bands are smeared by 0.1 eV, and their lifetimes, which would smooth peaks and dips, are left out.", "A reflectance is a flat surface's at normal incidence, and the colour is that of its mirror reflection in daylight. They and ε are means over polarisations. The film is free-standing and has that mean ε, and the sunlight is AM1.5G. The sphere is far smaller than the wavelength, and a value for a range is a mean over photon energy. The dip is the lowest clear local minimum from 390 to 750 nm, and its place is only rough.", "r²SCAN+rVV10 puts the filled d bands of Ag too high, so any transitions from them begin too low, in a true metal by some tenths of an eV.", "The lowest plasmon is taken as the first energy at which ε₁ rises through zero with an ε₂ under 2, or under 5 if that zero is sharp. The strongest peak of energy loss can lie far higher. Over 8 eV ε₁ often grazes zero, so the plasmon can be many eV wide, and another zero could have counted. Its energy hasn't been tested against measurement."], "values": {"unscreened_plasma_energy_of_free_electrons_eV": 3.86, "least_unscreened_plasma_energy_over_polarisations_eV": 1.03, "polarisation_of_plasmon_and_onset": "across c", "lowest_plasmon_eV": 11.65, "interband_onset_eV": null, "reflectance_percent": {"450 nm": 29, "550 nm": 24, "633 nm": 53, "650 nm": 58}, "permittivity_at_633_nm": {"ε1": 0.4, "ε2": 3.6}, "dip_in_reflectance": {"wavelength_nm": 540, "reflectance_percent": 23}, "interband_ε2": {"0.5 eV": 44, "0.75 eV": 20, "1 eV": 11, "1.25 eV": 4.9, "1.5 eV": 3.5, "2 eV": 3.3, "3 eV": 8.8, "5 eV": 8.4}, "colour_CIELAB": {"L*": 61, "a*": 22, "b*": 0, "C*": 22}, "sunlight_absorbed_by_an_opaque_piece_percent": 46, "daylight_through_a_10_nm_film_percent": 68, "width_of_hyperbolic_range_eV": 1.12, "absorption_of_a_small_sphere_in_water_um2_per_um3": {"400 to 700 nm": 24, "700 to 1350 nm": 4.4}, "mean_interband_ε2_from_800_to_2500_nm": 13}, "structure": {"origin_choice": 2, "cell": {"a": 4.455, "c": 12.29}, "sites": [["Ba", "2c", 0.25, 0.25, 0.2618], ["Ag", "2a", 0.75, 0.25, 0], ["Sb", "2b", 0.75, 0.25, 0.5], ["Sb", "2c", 0.25, 0.25, 0.8616]], "relaxed_in": "r²SCAN+rVV10", "starting_structure": "a calculated one from the Alexandria database"}, "ground_state": {"method": "r²SCAN+rVV10", "program": "dft", "energy_above_hull_meV_per_atom": 87, "magnetic_order": "none"}, "notes_on_the_results": {"notes": ["The free electrons' plasma energy is 3.86 eV (4.7 across c and 1.0 along c). The plasmon is given for light polarised across c, where the crystal conducts best. That polarisation's ε₁ first rises through zero at 2.19 eV, but with an ε₂ of 3.0 that is too damped to count as a plasmon. With such a loss a zero counts only if its width is under a fifth of its energy, and this one's width is 0.52 eV. The lowest zero that is sharp, or has little loss, is the plasmon at 11.65 eV.", "Up to 8 eV, the mean ε₂ of the transitions between bands has a local peak of 13 at 3.6 eV. For light polarised across c, the ε₂ of the transitions between bands is already over 1 at 0.3 eV, the lowest energy that is looked at, so no onset is given. A clear window, in which it stays under 1 just above the plasmon, is looked for only where the plasmon lies under 5 eV.", "At 633 nm, by axis, ε is −3.5 + 2.2i across c and 8.2 + 6.4i along c. Depending on the polarisation, it reflects 64% across c and 30% along c, a contrast of 34 points.", "Between 0.5 and 5 eV, a small sphere of it in water absorbs with its most prominent peak at 1.96 eV, where its cross-section for each volume is 67 μm² per μm³ and ε is −3.5 + 2.2i for the polarisation that absorbs most. The sphere's plasmon needs ε₁ near −3.5 and a small ε₂.", "From 0.90 eV to 2.02 eV the crystal is hyperbolic: ε₁ is negative for one polarisation and positive for another, and in both larger in size than ε₂. The loss matters least at 1.76 eV, where ε is −7.4 + 2.3i across c and 9.3 + 4.8i along c. Its lower end is set by the positive ε₁, and just beyond it ε is 4.8 + 4.8i along c. Its upper end is set by the negative ε₁, and just beyond it ε is −2.3 + 2.3i across c."]}, "run_times": {"this_property": ["r²SCAN+rVV10 single point with independent-particle optics (8 atoms, 256 k-points, 128-point k-mesh for the optics, 136 bands, k·p interpolation between the k-points): 1.9 min on 4 vCPUs (Intel Xeon)."]}}